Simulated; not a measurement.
{"formula": "BaCu9Ge4", "space_group": "I4/mcm", "property": "optical response and colour of a metal", "method": {"name": "r²SCAN", "program": "dft", "known_error": "In our tests on 21 metals, its reflectance near 633 nm missed the measured one by 4 percentage points in the median, but by 19 to 28 in copper, TiN and AuAl₂, and in an earlier test by 38 in VN."}, "notes": ["The spectrum is that of independent particles, without local fields or spin–orbit coupling. The free electrons' damping isn't calculated, but taken as 0.1 eV. The transitions between bands are smeared by 0.1 eV, and their lifetimes, which would smooth peaks and dips, are left out.", "A reflectance is a flat surface's at normal incidence, and the colour is that of its mirror reflection in daylight. They and ε are means over polarisations. The film is free-standing and has that mean ε, and the sunlight is AM1.5G. The sphere is far smaller than the wavelength, and a value for a range is a mean over photon energy. The dip is the lowest clear local minimum from 390 to 750 nm, and its place is only rough.", "r²SCAN puts the filled d bands of Cu too high, so any transitions from them begin too low, in a true metal by some tenths of an eV.", "The lowest plasmon is taken as the first energy at which ε₁ rises through zero with an ε₂ under 2, or under 5 if that zero is sharp. The strongest peak of energy loss can lie far higher. Over 8 eV ε₁ often grazes zero, so the plasmon can be many eV wide, and another zero could have counted. Its energy hasn't been tested against measurement."], "values": {"unscreened_plasma_energy_of_free_electrons_eV": 3.27, "least_unscreened_plasma_energy_over_polarisations_eV": 3.04, "polarisation_of_plasmon_and_onset": "across c", "lowest_plasmon_eV": 14.85, "interband_onset_eV": null, "reflectance_percent": {"450 nm": 53, "550 nm": 65, "633 nm": 64, "650 nm": 63}, "permittivity_at_633_nm": {"ε1": -6.5, "ε2": 30}, "dip_in_reflectance": {"wavelength_nm": 700, "reflectance_percent": 60}, "interband_ε2": {"0.5 eV": 40, "0.75 eV": 46, "1 eV": 55, "1.25 eV": 42, "1.5 eV": 34, "2 eV": 29, "3 eV": 12, "5 eV": 7.3}, "plasmonic_quality_−ε1/ε2_at_633_nm": 0.22, "colour_CIELAB": {"L*": 84, "a*": -3, "b*": 8, "C*": 9}, "sunlight_absorbed_by_an_opaque_piece_percent": 38, "daylight_through_a_10_nm_film_percent": 19, "width_of_hyperbolic_range_eV": 0.0, "absorption_of_a_small_sphere_in_water_um2_per_um3": {"400 to 700 nm": 16, "700 to 1350 nm": 3.8}, "mean_interband_ε2_from_800_to_2500_nm": 45}, "structure": {"cell": {"a": 8.29, "c": 11.956}, "sites": [["Ba", "4a", 0, 0, 0.25], ["Cu", "4d", 0, 0.5, 0], ["Cu", "16k", 0.0616, 0.2049, 0], ["Cu", "16l", 0.1162, 0.6162, 0.3223], ["Ge", "16l", 0.1785, 0.6785, 0.1198]], "relaxed_in": "r²SCAN", "starting_structure": "a measured one from the Crystallography Open Database"}, "ground_state": {"method": "r²SCAN", "program": "dft", "energy_above_hull_meV_per_atom": 0, "magnetic_order": "none"}, "notes_on_the_results": {"notes": ["The free electrons' plasma energy is 3.27 eV (3.4 across c and 3.0 along c). The plasmon is given for light polarised across c, where the crystal conducts best. That polarisation's ε₁ first rises through zero at 0.47 eV, but with an ε₂ of 48 that is too damped to count as a plasmon. The lowest zero that is sharp, or has little loss, is the plasmon at 14.85 eV.", "Up to 8 eV, the mean ε₂ of the transitions between bands has a local peak of 55 at 1.0 eV. For light polarised across c, the ε₂ of the transitions between bands is already over 1 at 0.3 eV, the lowest energy that is looked at, so no onset is given. A clear window, in which it stays under 1 just above the plasmon, is looked for only where the plasmon lies under 5 eV.", "At 633 nm, depending on the polarisation, it reflects 61% across c and 69% along c, a contrast of 7 points by the unrounded values.", "The absorption of a small sphere of it in water has no strong, clear peak between 0.5 and 5 eV, but rises to 70 μm² per μm³ by 5 eV. The sphere's plasmon needs ε₁ near −3.5 and a small ε₂.", "From 1.13 eV to 1.56 eV, ε₁ is negative for one polarisation and positive for another, and that is the widest of several such stretches. But to count as hyperbolic it has to be larger in size than ε₂ in both, and no such range is 0.05 eV wide. Within that stretch it comes nearest at 1.33 eV, where ε is −5.7 + 38i across c and 7.0 + 44i along c."]}, "run_times": {"this_property": ["r²SCAN single point with independent-particle optics (28 atoms, 144 k-points, 135 empty bands, k·p interpolation between the k-points): 55 min on 16 vCPUs (AMD EPYC)."]}}